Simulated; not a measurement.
{"formula": "La2CoIr4P3", "space_group": "P-4m2", "property": "electric field gradients and quadrupole couplings", "method": {"name": "r²SCAN", "program": "dft", "known_error": "These runs use the DFT code's usual PAW data, as the ground state did."}, "notes": ["The gradients are for atoms at rest. Vzz is the tensor's principal value of largest size. A coupling is the size of eQVzz/h, for the isotope's tabulated quadrupole moment Q (Stone, IAEA, INDC(NDS)-0833, 2021). A site's number counts its element's sites in the structure's order.", "Spin–orbit coupling is left out, which can move the gradients at and beside Ir. In our tests it moved some heavy elements' by next to nothing, and Bi's in Bi₂Se₃ by over half.", "The gradients are those of the magnetic state, whose order, uneven filling of the orbitals or slight distortion can give a site a gradient or an asymmetry that the structure's symmetry forbids. Where it makes a site's atoms differ, the largest is given. An NQR line leaves out the hyperfine field of that order, which would split it.", "The gradient at Ir depends on how its open d shell is filled, which spin–orbit coupling, left out here, can change. In our tests on four salts of Fe with nearly degenerate d orbitals, the splittings were mostly 1.6 to 3 times too large.", "The remaining notes are on the crystal's structure and ground state.", "r²SCAN puts the magnetic metals Cr, Fe and Co too low in energy beside many of their compounds, so one that has been made can seem unstable, most of all where that element is among its competing phases.", "r²SCAN can give a metal moments that are too large, or that the real one lacks, and can choose the wrong order."], "caution": "Some of these results are doubtful; see the notes after them.", "structure": {"cell": {"a": 4.135, "c": 9.929}, "sites": [["La", "2g", 0, 0.5, 0.2455], ["Co", "1a", 0, 0, 0], ["Ir", "1c", 0.5, 0.5, 0.5], ["Ir", "1d", 0, 0, 0.5], ["Ir", "2g", 0, 0.5, 0.8739], ["P", "1b", 0.5, 0.5, 0], ["P", "2g", 0, 0.5, 0.6362]], "relaxed_in": "r²SCAN", "starting_structure": "a calculated one from the Alexandria database"}, "values": {"sites": {"La": {"Vzz_1e21_V_per_m2": -2.24, "asymmetry": 0.05, "isotope": "139La", "quadrupole_coupling_size_MHz": 11.2, "highest_NQR_line_MHz": 2.39}, "Co": {"Vzz_1e21_V_per_m2": -5.53, "asymmetry": 0.0, "isotope": "59Co", "quadrupole_coupling_size_MHz": 56.1, "highest_NQR_line_MHz": 12.0}, "Ir1": {"Vzz_1e21_V_per_m2": -18.7, "asymmetry": 0.0, "Vzz_axis": "along c", "isotope": "191Ir", "quadrupole_coupling_size_MHz": 369, "highest_NQR_line_MHz": 185}, "Ir2": {"Vzz_1e21_V_per_m2": -13.9, "asymmetry": 0.0, "Vzz_axis": "along c", "isotope": "191Ir", "quadrupole_coupling_size_MHz": 275, "highest_NQR_line_MHz": 137}, "Ir3": {"Vzz_1e21_V_per_m2": 23.0, "asymmetry": 0.44, "Vzz_axis": "at right angles to c", "isotope": "191Ir", "quadrupole_coupling_size_MHz": 453, "highest_NQR_line_MHz": 234}, "P1": {"Vzz_1e21_V_per_m2": -0.42, "asymmetry": 0.0}, "P2": {"Vzz_1e21_V_per_m2": -1.43, "asymmetry": 0.4}}}, "ground_state": {"method": "r²SCAN", "program": "dft", "energy_above_hull_meV_per_atom": 65, "magnetic_order": "ferromagnetic", "kind_of_order_is_decided_in_this_method": false}, "notes_on_the_results": {"notes": ["By Löwdin's projections in the DFT code, Ir1's d orbitals hold 8.03 electrons, and dxy + dx²−y² − (dxz + dyz)/2 − dz² is −0.21, with z along the axis of Vzz; Ir2's d orbitals hold 8.03 electrons, and dxy + dx²−y² − (dxz + dyz)/2 − dz² is −0.15, with z along the axis of Vzz; Ir3's d orbitals hold 8.10 electrons, and dxy + dx²−y² − (dxz + dyz)/2 − dz² is −0.05, with z along the axis of Vzz. These counts move charge from anions to cations, so they compare only between sites with like neighbours, and to about 0.03 electron. A positive imbalance makes Vzz more positive, but uneven p orbitals, which aren't counted, often outweigh it.", "The gradient at Ir1, Ir2 and Ir3 is less sure than the known error says.", "At La, Co, P1 and P2, a coarser mesh of k-points may change the gradient by up to a quarter, or by 0.04 × 10²¹ V/m² where it is small.", "The remaining notes are on the crystal's structure and ground state.", "The magnetic order is undecided, since the lowest states are too close to rank with confidence."]}, "run_times": {"this_property": ["r²SCAN single point with electric field gradients (10 atoms, 2,352 k-points, spin-polarised): 2.1 min on 16 vCPUs (Intel Xeon).", "r²SCAN single point with electric field gradients on a coarser k-mesh as a check (10 atoms, 1,152 k-points, spin-polarised): 4.7 min on 4 vCPUs (Intel Xeon).", "r²SCAN single point (10 atoms, 576 k-points, spin-polarised): 59 s on 16 vCPUs (Intel Xeon).", "Together these used 68 vCPU-minutes."]}}